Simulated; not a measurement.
{"pair": "Cl–Rh", "atomic_numbers": [17, 45], "series": ["Short-range repulsion between Cl and another atom", "Short-range repulsion between Rh and another atom"], "about": "The energy of two neutral atoms as they're pushed together, over that of the separate atoms in the same method. It sets how an ion scatters and slows in plasma etching, sputtering and implantation. Each value is that of the lowest electronic state found with the nuclei at rest. A real collision can be too fast to stay in that state, and can eject electrons, and in a solid the neighbours change the last few eV.", "method": "All-electron calculations in PySCF, spin-unrestricted, with scalar relativity (spin-free X2C), Gaussian nuclei, density fitting and no spin–orbit coupling. The basis is Dyall's uncontracted all-electron triple-zeta one, to which we added even-tempered diffuse functions, and d and f functions in its gaps. It has no counterpoise correction. Of the functionals, r²SCAN is the main one, and only ωB97M-V has a term for dispersion.", "search": "At each distance r²SCAN searched the spins and the numbers of filled σ, π, δ and φ orbitals, in the like double-zeta basis, with real orbitals and the symmetry C2v. It moved one electron at a time, tried the neighbouring distances' configurations and orbitals, and tried opposite spins on the two atoms. The other methods ranked up to twelve of its configurations within 2 eV of its lowest, in that basis. Its own lowest few and each of theirs were then run in the triple-zeta basis, where each method gives its lowest. They all start from r²SCAN's orbitals, so they can miss a state that it puts higher or lacks, as where Hartree–Fock would part the two spins further, or slide into another of the same symmetry. No solution's stability was tested, so one may be a saddle point, and too high. For each free atom, up to eight within 2 eV were run in every method. A d-block atom was also run from every high-spin filling of its s and d orbitals, and of their hybrids. Under about 100 eV, Hartree–Fock then made a like search of its own for the pair, and gives the lower of its two results. MP2 and CCSD(T) weren't run on that search's states.", "correlated_methods": "CCSD(T) is unrestricted MP2 in the triple-zeta basis, plus the difference between CCSD(T) and MP2 in the double-zeta one, without its highest empty orbitals. For the pair it's the lowest over the configurations that are lowest in r²SCAN, ωB97M-V or MP2. A run with an amplitude over 0.6 has broken down, and isn't counted, for the pair or for an atom. CCSD(T) also needs the same Hartree–Fock determinant in both bases. So under 100 eV it isn't given where a jump in the difference between their MP2 correlation energies suggests otherwise, as at about 0.2% of points. MP2 and CCSD(T) correlate the outer 24 of the 62 electrons, and are given only at distances where a gap still lies between those and the rest. In MP2 tests of four heavy pairs that freeze shallow shells, that raised the repulsion by up to 4% at 20 to 110 eV, and by up to 16% at a few eV.", "formulas": "ZBL, Kr–C and Molière aren't calculations of this pair. They're the general screened Coulomb formulas that simulators of sputtering and implantation use, with the last two on Firsov's screening length, as in SDTrimSP's manual (Mutzke et al., report IPP 2019-02).", "numerical_checks": "A sample of 89 pairs was searched again, about twice as widely. Atoms with open d shells are the hardest to search, and there is one such atom in 39 of those pairs, and two in 14. Of the sample's 1845 distances, the second search was over 0.05 eV lower at 5 (at worst by 0.08 eV, for Mg–La at 2.2 Å, or 4% of its energy of 2.11 eV), and the first at 4 (at worst by 0.12 eV, for Br–Zr at 2 Å, or 7.1% of its energy of -1.67 eV). At 24 test geometries of 12 pairs, a much finer grid, exact integrals on the same density, and dropping fewer nearly dependent functions each moved r²SCAN's repulsion by at most 0.004 eV, and at most 0.7%.", "lab_check": "This sort of pair hasn't been checked against measurements, which we have only for pairs of noble gases. Pairs of noble gases missed our check against 26 curves of 14 pairs, which were fitted to the scattering of fast beams between 1954 and 1974, and mostly come from one review (Leonas, Sov. Phys. Usp. 15, 266 (1973)). At the middles of those curves, from 0.4 to 78 eV, r²SCAN's closest approach is off by a mean 5.4% (the mark was 5%, the signed mean is +3.7% and the worst 13%), CCSD(T)'s by 5.4% and the ZBL formula's by 9.7%. In its changes between pairs, of a mean 0.61 Å, r²SCAN is off by 21% (the mark was a third), with the right sign in 219 of the 222 over 0.1 Å.", "free_atoms_in_r²SCAN": {"Cl": {"spin": 1, "highest_filled_level_eV": -8.44}, "Rh": {"spin": 3, "highest_filled_level_eV": -4.94, "spin_in_other_methods": {"LDA": 1, "MP2": 1}}}, "energies_eV": [{"distance_Å": 0.25, "r²SCAN": 8190.5, "LDA": 8170.9, "PBE0": 8186.8, "ωB97M-V": 8191.2, "Hartree–Fock": 8201.2, "ZBL": 8224.9, "Kr–C": 8124.7, "Molière": 8098.1}, {"distance_Å": 0.3, "r²SCAN": 5430.5, "LDA": 5413.1, "PBE0": 5427.7, "ωB97M-V": 5431.7, "Hartree–Fock": 5442.2, "MP2": 5437.3, "CCSD(T)": 5438.3, "ZBL": 5352.2, "Kr–C": 5327.0, "Molière": 5487.6}, {"distance_Å": 0.35, "r²SCAN": 3771.3, "LDA": 3756.7, "PBE0": 3769.1, "ωB97M-V": 3771.7, "Hartree–Fock": 3781.2, "MP2": 3776.7, "CCSD(T)": 3777.3, "ZBL": 3634.0, "Kr–C": 3636.4, "Molière": 3892.3}, {"distance_Å": 0.4, "r²SCAN": 2626.3, "LDA": 2614.9, "PBE0": 2624.5, "ωB97M-V": 2626.3, "Hartree–Fock": 2632.2, "MP2": 2628.6, "CCSD(T)": 2629.2, "ZBL": 2550.7, "Kr–C": 2559.7, "Molière": 2851.3}, {"distance_Å": 0.45, "r²SCAN": 1878.3, "LDA": 1868.8, "PBE0": 1877.1, "ωB97M-V": 1878.3, "Hartree–Fock": 1883.5, "MP2": 1879.5, "CCSD(T)": 1880.3, "ZBL": 1838.8, "Kr–C": 1846.6, "Molière": 2138.2}, {"distance_Å": 0.5, "r²SCAN": 1380.9, "LDA": 1372.5, "PBE0": 1380.0, "ωB97M-V": 1381.0, "Hartree–Fock": 1386.0, "MP2": 1381.7, "CCSD(T)": 1382.7, "ZBL": 1354.9, "Kr–C": 1359.5, "Molière": 1631.4}, {"distance_Å": 0.6, "r²SCAN": 793.3, "LDA": 786.4, "PBE0": 792.6, "ωB97M-V": 793.4, "Hartree–Fock": 798.1, "MP2": 794.0, "CCSD(T)": 795.0, "ZBL": 774.7, "Kr–C": 774.2, "Molière": 985.2}, {"distance_Å": 0.7, "r²SCAN": 480.3, "LDA": 474.6, "PBE0": 479.9, "ωB97M-V": 480.5, "Hartree–Fock": 485.2, "MP2": 480.9, "CCSD(T)": 481.9, "ZBL": 466.6, "Kr–C": 464.1, "Molière": 615.1}, {"distance_Å": 0.8, "r²SCAN": 289.6, "LDA": 284.8, "PBE0": 289.4, "ωB97M-V": 289.9, "Hartree–Fock": 295.2, "MP2": 289.4, "CCSD(T)": 290.9, "ZBL": 292.1, "Kr–C": 289.2, "Molière": 392.9}, {"distance_Å": 0.9, "r²SCAN": 172.2, "LDA": 168.3, "PBE0": 172.1, "ωB97M-V": 172.4, "Hartree–Fock": 176.8, "MP2": 171.7, "CCSD(T)": 173.0, "ZBL": 188.5, "Kr–C": 185.7, "Molière": 255.1}, {"distance_Å": 1.0, "r²SCAN": 103.9, "LDA": 100.8, "PBE0": 104.0, "ωB97M-V": 104.2, "Hartree–Fock": 108.1, "MP2": 103.5, "CCSD(T)": 104.6, "ZBL": 124.6, "Kr–C": 121.9, "Molière": 167.8}, {"distance_Å": 1.1, "r²SCAN": 63.57, "LDA": 60.69, "PBE0": 63.71, "ωB97M-V": 64.03, "Hartree–Fock": 67.76, "MP2": 62.63, "CCSD(T)": 64.1, "ZBL": 84.07, "Kr–C": 81.47, "Molière": 111.5}, {"distance_Å": 1.2, "r²SCAN": 38.75, "LDA": 36.12, "PBE0": 38.93, "ωB97M-V": 39.34, "Hartree–Fock": 43.36, "MP2": 38.01, "CCSD(T)": 39.25, "ZBL": 57.77, "Kr–C": 55.18, "Molière": 74.69}, {"distance_Å": 1.3, "r²SCAN": 23.26, "LDA": 20.83, "PBE0": 23.47, "ωB97M-V": 23.81, "Hartree–Fock": 27.82, "MP2": 22.36, "CCSD(T)": 23.67, "ZBL": 40.36, "Kr–C": 37.78, "Molière": 50.39}, {"distance_Å": 1.4, "r²SCAN": 13.33, "LDA": 11.08, "PBE0": 13.56, "ωB97M-V": 13.84, "Hartree–Fock": 17.75, "MP2": 12.49, "CCSD(T)": 13.7, "ZBL": 28.62, "Kr–C": 26.08, "Molière": 34.2}, {"distance_Å": 1.5, "r²SCAN": 6.896, "LDA": 4.815, "PBE0": 7.135, "ωB97M-V": 7.34, "Hartree–Fock": 11.06, "MP2": 6.227, "CCSD(T)": 7.228, "ZBL": 20.57, "Kr–C": 18.13, "Molière": 23.33}, {"distance_Å": 1.6, "r²SCAN": 2.733, "LDA": 0.822, "PBE0": 2.973, "ωB97M-V": 3.099, "Hartree–Fock": 6.551, "MP2": 2.278, "CCSD(T)": 3.036, "ZBL": 14.98, "Kr–C": 12.68, "Molière": 15.99}, {"distance_Å": 1.8, "r²SCAN": -1.567, "LDA": -3.154, "PBE0": -1.361, "ωB97M-V": -1.396, "Hartree–Fock": 1.409, "MP2": -1.657, "CCSD(T)": -1.337, "ZBL": 8.218, "Kr–C": 6.284, "Molière": 7.591}, {"distance_Å": 2.0, "r²SCAN": -3.185, "LDA": -4.39, "PBE0": -3.023, "ωB97M-V": -3.208, "Hartree–Fock": -1.162, "MP2": -3.064, "CCSD(T)": -2.908, "ZBL": 4.688, "Kr–C": 3.159, "Molière": 3.65}], "closest_approach": {"about": "The turning point of a head-on collision with that energy in the centre-of-mass frame, by interpolating each method's energies.", "values": [{"energy_eV": 1, "distance_Å": {"r²SCAN": 1.66, "LDA": 1.594, "PBE0": 1.669, "ωB97M-V": 1.672, "Hartree–Fock": 1.823, "MP2": 1.647, "CCSD(T)": 1.67, "ZBL": 2.611, "Kr–C": 2.341, "Molière": 2.36}, "formulas'_errors_in_%_of_r²SCAN's_distance": {"ZBL": 57.3, "Kr–C": 41.0, "Molière": 42.2}, "of_the_methods_but_Hartree–Fock": {"spread_in_%_of_r²SCAN's_distance": 4.7, "against_ZBL": "all stop the atoms closer together"}}, {"energy_eV": 3, "distance_Å": {"r²SCAN": 1.592, "LDA": 1.54, "PBE0": 1.599, "ωB97M-V": 1.603, "Hartree–Fock": 1.723, "MP2": 1.577, "CCSD(T)": 1.601, "ZBL": 2.168, "Kr–C": 2.015, "Molière": 2.054}, "formulas'_errors_in_%_of_r²SCAN's_distance": {"ZBL": 36.2, "Kr–C": 26.6, "Molière": 29.0}, "of_the_methods_but_Hartree–Fock": {"spread_in_%_of_r²SCAN's_distance": 4.0, "against_ZBL": "all stop the atoms closer together"}}, {"energy_eV": 10, "distance_Å": {"r²SCAN": 1.446, "LDA": 1.414, "PBE0": 1.45, "ωB97M-V": 1.454, "Hartree–Fock": 1.52, "MP2": 1.435, "CCSD(T)": 1.452, "ZBL": 1.733, "Kr–C": 1.667, "Molière": 1.726}, "formulas'_errors_in_%_of_r²SCAN's_distance": {"ZBL": 19.8, "Kr–C": 15.3, "Molière": 19.3}, "of_the_methods_but_Hartree–Fock": {"spread_in_%_of_r²SCAN's_distance": 2.7, "against_ZBL": "all stop the atoms closer together"}}, {"energy_eV": 30, "distance_Å": {"r²SCAN": 1.251, "LDA": 1.235, "PBE0": 1.252, "ωB97M-V": 1.255, "Hartree–Fock": 1.283, "MP2": 1.245, "CCSD(T)": 1.254, "ZBL": 1.386, "Kr–C": 1.362, "Molière": 1.434}, "formulas'_errors_in_%_of_r²SCAN's_distance": {"ZBL": 10.8, "Kr–C": 8.9, "Molière": 14.7}, "of_the_methods_but_Hartree–Fock": {"spread_in_%_of_r²SCAN's_distance": 1.6, "against_ZBL": "all stop the atoms closer together"}}, {"energy_eV": 100, "distance_Å": {"r²SCAN": 1.008, "LDA": 1.002, "PBE0": 1.008, "ωB97M-V": 1.008, "Hartree–Fock": 1.016, "MP2": 1.007, "CCSD(T)": 1.009, "ZBL": 1.055, "Kr–C": 1.049, "Molière": 1.127}, "formulas'_errors_in_%_of_r²SCAN's_distance": {"ZBL": 4.7, "Kr–C": 4.1, "Molière": 11.8}, "of_the_methods_but_Hartree–Fock": {"spread_in_%_of_r²SCAN's_distance": 0.8, "against_ZBL": "all stop the atoms closer together"}}, {"energy_eV": 300, "distance_Å": {"r²SCAN": 0.793, "LDA": 0.79, "PBE0": 0.793, "ωB97M-V": 0.793, "Hartree–Fock": 0.797, "MP2": 0.793, "CCSD(T)": 0.794, "ZBL": 0.794, "Kr–C": 0.792, "Molière": 0.862}, "formulas'_errors_in_%_of_r²SCAN's_distance": {"ZBL": 0.1, "Kr–C": -0.1, "Molière": 8.7}, "of_the_methods_but_Hartree–Fock": {"spread_in_%_of_r²SCAN's_distance": 0.5, "against_ZBL": "all stop the atoms closer together"}}, {"energy_eV": 1000, "distance_Å": {"r²SCAN": 0.557, "LDA": 0.555, "PBE0": 0.557, "ωB97M-V": 0.557, "Hartree–Fock": 0.558, "MP2": 0.557, "CCSD(T)": 0.557, "ZBL": 0.553, "Kr–C": 0.553, "Molière": 0.597}, "formulas'_errors_in_%_of_r²SCAN's_distance": {"ZBL": -0.7, "Kr–C": -0.6, "Molière": 7.2}, "of_the_methods_but_Hartree–Fock": {"spread_in_%_of_r²SCAN's_distance": 0.3, "against_ZBL": "all stop the atoms farther apart"}}, {"energy_eV": 3000, "distance_Å": {"r²SCAN": 0.3813, "LDA": 0.3807, "PBE0": 0.3812, "ωB97M-V": 0.3813, "Hartree–Fock": 0.3816, "MP2": 0.3815, "CCSD(T)": 0.3815, "ZBL": 0.3766, "Kr–C": 0.3769, "Molière": 0.3915}, "formulas'_errors_in_%_of_r²SCAN's_distance": {"ZBL": -1.2, "Kr–C": -1.2, "Molière": 2.7}, "of_the_methods_but_Hartree–Fock": {"spread_in_%_of_r²SCAN's_distance": 0.2, "against_ZBL": "all stop the atoms farther apart"}}]}, "momentum_transfer_cross_section": {"about": "The classical scattering integral of 1 − cos θ over the impact area, at that energy in the centre-of-mass frame, by our own quadrature. A calculated curve counts only where it's positive, so the pair's attraction is left out. The nuclear stopping is the energy that the moving atom loses to one at rest, integrated over the impact area, and so is that area times half its loss in a head-on collision. It's for the elements' mean masses, and leaves out electronic stopping.", "values": [{"energy_eV": 100, "area_Å²": {"r²SCAN": 3.69, "LDA": 3.64, "PBE0": 3.69, "ωB97M-V": 3.7, "Hartree–Fock": 3.78, "MP2": 3.68, "CCSD(T)": 3.7, "ZBL": 4.14, "Kr–C": 4.07, "Molière": 4.64}, "formulas'_errors_in_%_of_r²SCAN's_area": {"ZBL": 12.0, "Kr–C": 10.3, "Molière": 25.6}, "nuclear_stopping": {"Cl on Rh": {"energy_in_the_laboratory_eV": 134, "eV_Å²": {"r²SCAN": 189.0, "ZBL": 212.0}}, "Rh on Cl": {"energy_in_the_laboratory_eV": 390, "eV_Å²": {"r²SCAN": 549.0, "ZBL": 615.0}}}}, {"energy_eV": 300, "area_Å²": {"r²SCAN": 2.35, "LDA": 2.33, "PBE0": 2.34, "ωB97M-V": 2.35, "Hartree–Fock": 2.36, "MP2": 2.34, "CCSD(T)": 2.35, "ZBL": 2.42, "Kr–C": 2.4, "Molière": 2.83}, "formulas'_errors_in_%_of_r²SCAN's_area": {"ZBL": 3.0, "Kr–C": 2.4, "Molière": 20.5}, "nuclear_stopping": {"Cl on Rh": {"energy_in_the_laboratory_eV": 403, "eV_Å²": {"r²SCAN": 361.0, "ZBL": 371.0}}, "Rh on Cl": {"energy_in_the_laboratory_eV": 1171, "eV_Å²": {"r²SCAN": 1050.0, "ZBL": 1080.0}}}}, {"energy_eV": 1000, "area_Å²": {"r²SCAN": 1.25, "LDA": 1.24, "PBE0": 1.25, "ωB97M-V": 1.25, "Hartree–Fock": 1.25, "MP2": 1.25, "CCSD(T)": 1.25, "ZBL": 1.22, "Kr–C": 1.22, "Molière": 1.45}, "formulas'_errors_in_%_of_r²SCAN's_area": {"ZBL": -2.2, "Kr–C": -2.2, "Molière": 15.6}, "nuclear_stopping": {"Cl on Rh": {"energy_in_the_laboratory_eV": 1344, "eV_Å²": {"r²SCAN": 641.0, "ZBL": 627.0}}, "Rh on Cl": {"energy_in_the_laboratory_eV": 3903, "eV_Å²": {"r²SCAN": 1860.0, "ZBL": 1820.0}}}}, {"energy_eV": 3000, "area_Å²": {"r²SCAN": 0.609, "LDA": 0.607, "PBE0": 0.608, "ωB97M-V": 0.609, "Hartree–Fock": 0.609, "MP2": 0.609, "CCSD(T)": 0.609, "ZBL": 0.596, "Kr–C": 0.597, "Molière": 0.673}, "formulas'_errors_in_%_of_r²SCAN's_area": {"ZBL": -2.1, "Kr–C": -1.8, "Molière": 10.6}, "nuclear_stopping": {"Cl on Rh": {"energy_in_the_laboratory_eV": 4033, "eV_Å²": {"r²SCAN": 936.0, "ZBL": 916.0}}, "Rh on Cl": {"energy_in_the_laboratory_eV": 11709, "eV_Å²": {"r²SCAN": 2720.0, "ZBL": 2660.0}}}}]}, "electronic_states": {"about": "In r²SCAN. The screening is the energy as a share of the bare nuclei's repulsion. The spin is the excess of electrons with one spin over those with the other, or 2S. Where S² is well over S(S + 1), the determinant mixes several spin states, and its spin needn't be the true ground state's. Other methods' spins are given where their lowest configuration's differs. A dipole is positive if the second atom's end is. The next configuration's energy is over the lowest's, and is given only where one that was run lies within 1 eV. It has to differ in its numbers of σ, π, δ or φ electrons, or of doubly filled orbitals.", "values": [{"distance_Å": 0.25, "screening": 0.186, "electrons": "24 σ, 27 π, 11 δ", "spin": 2, "S²": 2.02, "highest_filled_level_eV": -6.1, "dipole_D": -0.64, "next_configuration_eV": 0.9, "starts_tried": 22}, {"distance_Å": 0.3, "screening": 0.148, "electrons": "25 σ, 27 π, 10 δ", "spin": 4, "S²": 6.02, "highest_filled_level_eV": -5.11, "dipole_D": -0.19, "next_configuration_eV": 0.19, "starts_tried": 22}, {"distance_Å": 0.35, "screening": 0.12, "electrons": "26 σ, 27 π, 9 δ", "spin": 2, "S²": 2.2, "highest_filled_level_eV": -5.77, "dipole_D": -1.68, "spin_in_other_methods": {"PBE0": 0, "ωB97M-V": 0, "Hartree–Fock": 0, "MP2": 0, "CCSD(T)": 0}, "next_configuration_eV": 0.18, "starts_tried": 16}, {"distance_Å": 0.4, "screening": 0.0954, "electrons": "26 σ, 28 π, 8 δ", "spin": 0, "S²": 0.0, "highest_filled_level_eV": -6.59, "dipole_D": -0.4, "starts_tried": 10}, {"distance_Å": 0.45, "screening": 0.0767, "electrons": "26 σ, 28 π, 8 δ", "spin": 0, "S²": 0.0, "highest_filled_level_eV": -6.8, "dipole_D": -0.36, "starts_tried": 8}, {"distance_Å": 0.5, "screening": 0.0627, "electrons": "26 σ, 28 π, 8 δ", "spin": 0, "S²": 0.0, "highest_filled_level_eV": -6.19, "dipole_D": -0.36, "starts_tried": 6}, {"distance_Å": 0.6, "screening": 0.0432, "electrons": "26 σ, 28 π, 8 δ", "spin": 0, "S²": 0.0, "highest_filled_level_eV": -5.9, "dipole_D": 0.03, "starts_tried": 5}, {"distance_Å": 0.7, "screening": 0.0305, "electrons": "26 σ, 28 π, 8 δ", "spin": 0, "S²": 0.0, "highest_filled_level_eV": -6.39, "dipole_D": 1.91, "starts_tried": 7}, {"distance_Å": 0.8, "screening": 0.021, "electrons": "26 σ, 28 π, 8 δ", "spin": 0, "S²": 0.0, "highest_filled_level_eV": -5.5, "dipole_D": 4.62, "starts_tried": 7}, {"distance_Å": 0.9, "screening": 0.0141, "electrons": "26 σ, 28 π, 8 δ", "spin": 0, "S²": 0.0, "highest_filled_level_eV": -5.09, "dipole_D": 3.94, "next_configuration_eV": 0.37, "starts_tried": 9}, {"distance_Å": 1.0, "screening": 0.00943, "electrons": "27 σ, 27 π, 8 δ", "spin": 2, "S²": 2.01, "highest_filled_level_eV": -5.02, "dipole_D": 0.77, "spin_in_other_methods": {"ωB97M-V": 0, "MP2": 0, "CCSD(T)": 0}, "next_configuration_eV": 0.29, "starts_tried": 14}, {"distance_Å": 1.1, "screening": 0.00635, "electrons": "28 σ, 26 π, 8 δ", "spin": 2, "S²": 2.01, "highest_filled_level_eV": -4.92, "dipole_D": 0.27, "next_configuration_eV": 0.1, "starts_tried": 13}, {"distance_Å": 1.2, "screening": 0.00422, "electrons": "28 σ, 26 π, 8 δ", "spin": 2, "S²": 2.01, "highest_filled_level_eV": -5.2, "dipole_D": 0.86, "next_configuration_eV": 0.6, "starts_tried": 16}, {"distance_Å": 1.3, "screening": 0.00274, "electrons": "28 σ, 26 π, 8 δ", "spin": 2, "S²": 2.01, "highest_filled_level_eV": -5.34, "dipole_D": 1.13, "next_configuration_eV": 0.84, "starts_tried": 17}, {"distance_Å": 1.4, "screening": 0.00169, "electrons": "28 σ, 26 π, 8 δ", "spin": 2, "S²": 2.01, "highest_filled_level_eV": -5.38, "dipole_D": 1.25, "next_configuration_eV": 0.87, "starts_tried": 16}, {"distance_Å": 1.5, "screening": 0.000939, "electrons": "28 σ, 26 π, 8 δ", "spin": 2, "S²": 2.01, "highest_filled_level_eV": -5.36, "dipole_D": 1.38, "next_configuration_eV": 0.75, "starts_tried": 16}, {"distance_Å": 1.6, "screening": 0.000397, "electrons": "28 σ, 26 π, 8 δ", "spin": 2, "S²": 2.01, "highest_filled_level_eV": -5.32, "dipole_D": 1.58, "next_configuration_eV": 0.56, "starts_tried": 17}, {"distance_Å": 1.8, "screening": -0.000256, "electrons": "28 σ, 26 π, 8 δ", "spin": 2, "S²": 2.01, "highest_filled_level_eV": -5.29, "dipole_D": 2.25, "next_configuration_eV": 0.15, "starts_tried": 20}, {"distance_Å": 2.0, "screening": -0.000578, "electrons": "28 σ, 27 π, 7 δ", "spin": 2, "S²": 2.01, "highest_filled_level_eV": -5.34, "dipole_D": 3.41, "next_configuration_eV": 0.09, "starts_tried": 20}]}, "convergence_with_the_basis": [{"distance_Å": 0.4, "r²SCAN_eV": {"double_zeta": 2645.3, "triple_zeta": 2626.3, "quadruple_zeta": 2624.0}, "triple_over_quadruple_in_%": 0.1}, {"distance_Å": 0.8, "r²SCAN_eV": {"double_zeta": 293.6, "triple_zeta": 289.6, "quadruple_zeta": 289.0}, "triple_over_quadruple_in_%": 0.2}, {"distance_Å": 1.3, "r²SCAN_eV": {"double_zeta": 24.3, "triple_zeta": 23.26, "quadruple_zeta": 23.18}, "triple_over_quadruple_in_%": 0.3}, {"distance_Å": 1.6, "r²SCAN_eV": {"double_zeta": 3.089, "triple_zeta": 2.733, "quadruple_zeta": 2.71}, "triple_over_quadruple_in_%": 0.9}], "against_VASP": {"about": "How close VASP's PAW files can come. These are other runs than those above: r²SCAN without spin and with Fermi smearing of 0.3 eV, for the pair and its atoms, so that both codes treat spin and occupations alike. The values are free energies. VASP had its PBE-made files, a cubic box of 11 Å and the stated cutoff. Its error is against PySCF with all electrons, and includes those of its frozen cores, its overlapping spheres, its cutoff and its box, and that of PySCF's basis. The box's reached 3.5% in tests with Cs, at 3 eV. VASP's error is given as a percentage only where the all-electron repulsion is over 3 eV. A null is a run that didn't converge or finish, as VASP's may not where its spheres overlap far.", "values": [{"distance_Å": 0.9, "all_electrons_eV": 171.9, "VASP_eV": {"Cl and Rh at 400 eV": 119.9, "Cl and Rh_pv at 400 eV": 151.5, "Cl_h and Rh_sv_GW at 900 eV": 143.1}, "error_in_%": {"Cl and Rh at 400 eV": -30.2, "Cl and Rh_pv at 400 eV": -11.9, "Cl_h and Rh_sv_GW at 900 eV": -16.7}}, {"distance_Å": 1.0, "all_electrons_eV": 103.6, "VASP_eV": {"Cl and Rh at 400 eV": 82.23, "Cl and Rh_pv at 400 eV": 96.99, "Cl_h and Rh_sv_GW at 900 eV": 91.83}, "error_in_%": {"Cl and Rh at 400 eV": -20.6, "Cl and Rh_pv at 400 eV": -6.4, "Cl_h and Rh_sv_GW at 900 eV": -11.4}}, {"distance_Å": 1.1, "all_electrons_eV": 63.36, "VASP_eV": {"Cl and Rh at 400 eV": 57.01, "Cl and Rh_pv at 400 eV": 62.45, "Cl_h and Rh_sv_GW at 900 eV": 59.14}, "error_in_%": {"Cl and Rh at 400 eV": -10.0, "Cl and Rh_pv at 400 eV": -1.4, "Cl_h and Rh_sv_GW at 900 eV": -6.7}}, {"distance_Å": 1.2, "all_electrons_eV": 38.73, "VASP_eV": {"Cl and Rh at 400 eV": 39.01, "Cl and Rh_pv at 400 eV": 39.75, "Cl_h and Rh_sv_GW at 900 eV": 37.48}, "error_in_%": {"Cl and Rh at 400 eV": 0.7, "Cl and Rh_pv at 400 eV": 2.7, "Cl_h and Rh_sv_GW at 900 eV": -3.2}}, {"distance_Å": 1.3, "all_electrons_eV": 23.25, "VASP_eV": {"Cl and Rh at 400 eV": 25.12, "Cl and Rh_pv at 400 eV": 24.19, "Cl_h and Rh_sv_GW at 900 eV": 22.93}, "error_in_%": {"Cl and Rh at 400 eV": 8.1, "Cl and Rh_pv at 400 eV": 4.1, "Cl_h and Rh_sv_GW at 900 eV": -1.4}}, {"distance_Å": 1.4, "all_electrons_eV": 13.31, "VASP_eV": {"Cl and Rh at 400 eV": 14.68, "Cl and Rh_pv at 400 eV": 13.76, "Cl_h and Rh_sv_GW at 900 eV": 13.22}, "error_in_%": {"Cl and Rh at 400 eV": 10.3, "Cl and Rh_pv at 400 eV": 3.4, "Cl_h and Rh_sv_GW at 900 eV": -0.7}}, {"distance_Å": 1.5, "all_electrons_eV": 6.843, "VASP_eV": {"Cl and Rh at 400 eV": 7.483, "Cl and Rh_pv at 400 eV": 6.967, "Cl_h and Rh_sv_GW at 900 eV": 6.795}, "error_in_%": {"Cl and Rh at 400 eV": 9.3, "Cl and Rh_pv at 400 eV": 1.8, "Cl_h and Rh_sv_GW at 900 eV": -0.7}}, {"distance_Å": 1.6, "all_electrons_eV": 2.634, "VASP_eV": {"Cl and Rh at 400 eV": 2.842, "Cl and Rh_pv at 400 eV": 2.623, "Cl_h and Rh_sv_GW at 900 eV": 2.595}}, {"distance_Å": 1.8, "all_electrons_eV": -1.784, "VASP_eV": {"Cl and Rh at 400 eV": -1.8, "Cl and Rh_pv at 400 eV": -1.832, "Cl_h and Rh_sv_GW at 900 eV": -1.811}}, {"distance_Å": 2.0, "all_electrons_eV": -3.374, "VASP_eV": {"Cl and Rh at 400 eV": -3.406, "Cl and Rh_pv at 400 eV": -3.399, "Cl_h and Rh_sv_GW at 900 eV": -3.389}}, {"distance_Å": 2.2, "all_electrons_eV": -3.691, "VASP_eV": {"Cl and Rh at 400 eV": -3.718, "Cl and Rh_pv at 400 eV": -3.695, "Cl_h and Rh_sv_GW at 900 eV": -3.695}}]}, "run_times": ["a free atom's levels in PySCF, in r²SCAN and then Hartree–Fock, to choose its frozen core, 2 runs (1 atoms): 2 to 23 s each on 16 vCPUs (AMD EPYC).", "all-electron runs of a free atom in PySCF: a search of its configurations in r²SCAN, and then LDA, PBE0, ωB97M-V, Hartree–Fock, MP2 and CCSD(T), 2 runs (1 atoms): 6 to 159 s each on 16 vCPUs (AMD EPYC, Intel Xeon).", "all-electron runs of the pair at each distance in PySCF: a search of its configurations in r²SCAN, and then LDA, PBE0, ωB97M-V, Hartree–Fock, MP2 and CCSD(T) (2 atoms): 1,955 s on 32 vCPUs (AMD EPYC).", "a search of the pair's configurations, in all-electron Hartree–Fock in PySCF (2 atoms): 1,034 s on 16 vCPUs (AMD EPYC).", "all-electron runs of a free atom in PySCF, from each high-spin filling of its s and d orbitals: r²SCAN, LDA, PBE0, ωB97M-V, Hartree–Fock, MP2 and CCSD(T) (1 atoms): 159 s on 16 vCPUs (AMD EPYC).", "all-electron r²SCAN single points without spin in PySCF, of the pair and its atoms (2 atoms): 91 s on 16 vCPUs (Intel Xeon)."]}